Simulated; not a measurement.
{"formula": "GdHSe", "space_group": "P-6m2", "property": "Bader charges", "method": {"name": "r²SCAN, with Bader's analysis of the density", "program": "our DFT code", "known_error": "In our tests on over 100 crystals, our DFT code's and VASP's mean charges of an element differed by 0.01 e in the median, and by about 0.3 e at most, in perchlorates, where our DFT code's match a calculation with all the electrons."}, "notes": ["A Bader charge is not an oxidation state: in a salt it's usually smaller, and in an alloy it also counts how the atoms share the space.", "Our own script averages the atoms' charges, and gives any maximum of the density on a bond between two like atoms of a non-metal or metalloid to those atoms.", "The remaining notes are on the crystal's structure and ground state.", "The gap in r²SCAN is typically 20 to 30% too narrow, by our tests.", "r²SCAN can choose the wrong magnetic order, or give one to a crystal that really has none."], "caution": "The crystal's structure or ground state is in some doubt; see the notes after the results.", "structure": {"cell": {"a": 3.882, "c": 3.954}, "sites": [["Gd", "1a", 0, 0, 0], ["H", "1c", "1/3", "2/3", 0], ["Se", "1f", "2/3", "1/3", 0.5]], "relaxed_in": "r²SCAN", "starting_structure": "a calculated one from the Materials Project"}, "values": {"mean_charges_e": {"Gd": 1.82, "H": -0.61, "Se": -1.21}, "mean_basin_volumes_Å3": {"Gd": 16.1, "H": 7.6, "Se": 27.9}}, "ground_state": {"method": "r²SCAN", "program": "our DFT code", "energy_above_hull_meV_per_atom": 0, "magnetic_order": "antiferromagnetic"}, "notes_on_the_results": {"notes": ["The remaining notes are on the crystal's structure and ground state.", "Learned potentials relaxed some other structures of this formula and put them higher, and DFT didn't calculate them, so one may still be lower."]}, "run_times": {"this_property": ["Our DFT code, r²SCAN single point with Bader charges (6 atoms, 500 k-points, spin-polarised): 29 s on 4 vCPUs (AMD EPYC)."]}}